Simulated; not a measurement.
{"formula": "MnSiON", "space_group": "Pca2_1", "property": "band gap", "method": {"name": "HSE06, without phonons or spin–orbit coupling", "program": "dft", "known_error": "In our tests on 44 magnetic insulators of 3d metals, HSE06 missed the measured gap, mostly an edge of absorption, by 0.7 eV on average, and was usually too wide."}, "notes": ["Whether the gap is direct is judged in the zone of the magnetic cell, which is twice as large as the crystal's primitive cell and folds its bands.", "HSE06 can hold up moments and open a false gap in a compound that is really a metal, as many with one d electron or a mixed valence are.", "The remaining notes are on the crystal's structure and ground state.", "r²SCAN can give a metal moments that are too large, or that the real one lacks, and can choose the wrong order."], "caution": "The crystal's structure or ground state is in some doubt; see the notes after the results.", "values": {"band_gap_eV": 0.24, "gap_type": "indirect", "least_direct_gap_eV": 0.39}, "structure": {"cell": {"a": 6.37, "b": 6.754, "c": 4.165}, "sites": [["Mn", "4a", 0.109, 0.1138, 0], ["Si", "4a", 0.0922, 0.6476, 0.0721], ["O", "4a", 0.0731, 0.4306, 0.876], ["N", "4a", 0.0645, 0.1445, 0.4826]], "relaxed_in": "r²SCAN", "starting_structure": "a calculated one from the Open Quantum Materials Database"}, "ground_state": {"method": "r²SCAN", "program": "dft", "energy_above_hull_meV_per_atom": 548, "band_gap_eV": 0.0, "magnetic_order": "antiferromagnetic"}, "notes_on_the_results": {"notes": ["The remaining notes are on the crystal's structure and ground state.", "Started from a learned potential's guess instead, DFT relaxes the crystal into another form, with space group Pca2_1 and 13.12 Å³ per atom, which is 50 meV per atom lower, and which the energy above the hull doesn't count.", "The ground state's bands, in r²SCAN, touch or overlap only slightly, and that functional can close a real gap."]}, "run_times": {"this_property": ["HSE06 single point with band energies, 4 runs (32 atoms, 64 k-points, spin-polarised): from 2.7 min (bands at 3 k-points) to 3.6 min (bands at 9 k-points) on 32 vCPUs (AMD EPYC), summing to 13 min.", "PBEsol+U single point, 2 runs (32 atoms, 8 k-points, spin-polarised): 14 to 15 s each on 4 vCPUs (AMD EPYC).", "PBEsol+U search for the lowest filling of the orbitals (32 atoms, 8 k-points, spin-polarised, light settings): 13 s on 4 vCPUs (AMD EPYC).", "HSE06 single point with band energies (32 atoms, 64 k-points, bands at 3 k-points, spin-polarised): 8.6 min on 32 vCPUs (AMD EPYC).", "Together these used 11 vCPU-hours."]}}